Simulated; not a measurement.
{"formula": "CrRhPt", "space_group": "C2/m", "property": "plasma frequency and Fermi velocity", "method": {"name": "r²SCAN", "program": "The DFT code and BoltzTraP2 26.3.1", "known_error": "In our tests on 28 metals, its plasma frequencies missed the measured ones by 13% in the median and were mostly too high, most of all in the magnets Fe and FeSn, at 1.7 and 2.6 times the measured."}, "notes": ["BoltzTraP2 interpolated the bands from 5101 irreducible k-points. The sums over the Fermi surface are at 300 K, without spin–orbit coupling. The plasma frequency is Drude's, unscreened. All electrons are taken to have one mean free path λ, which isn't calculated. Correlations that make electrons heavier are left out.", "These are the figures of the magnetic order that is given, and can change much with that order.", "The remaining notes are on the crystal's structure and ground state.", "r²SCAN puts the magnetic metals Cr, Fe and Co too low in energy beside many of their compounds, so one that has been made can seem unstable, most of all where that element is among its competing phases.", "r²SCAN can give a metal moments that are too large, or that the real one lacks, and can choose the wrong order.", "r²SCAN's large moments on Cr made several metals' volumes over 5% too large in our tests."], "caution": "The crystal's structure or ground state is in some doubt; see the notes after the results.", "values": {"plasma_frequency_eV": 4.41, "rms_fermi_velocity_1e5_m_per_s": 4.1, "resistivity_times_mean_free_path_1e-16_ohm_m2": 11.5, "lowest_plasma_frequency_eV": 3.05, "highest_plasma_frequency_eV": 5.05, "resistivity_times_mean_free_path_along_best_axis_1e-16_ohm_m2": 9.66, "resistivity_times_mean_free_path_along_worst_axis_1e-16_ohm_m2": 18.4}, "structure": {"cell": {"a": 11.694, "b": 2.713, "c": 5.431, "beta": 103.44}, "sites": [["Cr", "4i", 0.0005, 0, 0.2589], ["Rh", "4i", 0.3395, 0, 0.4204], ["Pt", "4i", 0.341, 0, 0.9191]], "relaxed_in": "r²SCAN", "starting_structure": "a calculated one from the Alexandria database"}, "ground_state": {"method": "r²SCAN", "program": "dft", "energy_above_hull_meV_per_atom": 33, "magnetic_order": "antiferromagnetic"}, "notes_on_the_results": {"notes": ["The plasma frequency is 5.05 eV along c, 4.86 along b and 3.05 normal to the bc plane, with a root mean square of 4.41. On their own k-mesh, these sums have 0.62 states per eV and atom at the Fermi level.", "The resistivity times λ is 9.66 × 10⁻¹⁶ Ω m² along b, 9.76 along c and 18.4 normal to the bc plane, with a harmonic mean of 11.5.", "The remaining notes are on the crystal's structure and ground state.", "Another structure of this formula, one from our own calculations in space group Cmcm, lies 14 meV per atom below the crystal."]}, "run_times": {"this_property": ["r²SCAN single point with band energies, 22 runs (12 atoms, 486 k-points, spin-polarised): from 50 s (bands at 290 k-points) to 83 s (bands at 434 k-points) on 16 vCPUs (AMD EPYC), summing to 24 min.", "BoltzTraP2, band interpolation and Boltzmann transport, 3 runs (12 atoms, 22 bands): from 8 s (242 irreducible k-points) to 16 s (1,735 irreducible k-points) on 4 vCPUs (Intel Xeon), summing to 35 s.", "BoltzTraP2, band interpolation and Boltzmann transport (12 atoms, 22 bands, 5,101 irreducible k-points): 67 s on 32 vCPUs (AMD EPYC).", "Together these used 7.2 vCPU-hours."]}}